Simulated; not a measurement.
{"formula": "La2CuZn", "space_group": "P4/mmm", "property": "electric field gradients and quadrupole couplings", "method": {"name": "r²SCAN", "program": "dft", "known_error": "In our tests on 74 crystals, 83 quadrupole couplings of various elements lay typically 10% from the measured ones, and within 25% four times in five, though small ones can be far off."}, "notes": ["The gradients are for atoms at rest. Vzz is the tensor's principal value of largest size. A coupling is the size of eQVzz/h, for the isotope's tabulated quadrupole moment Q (Stone, IAEA, INDC(NDS)-0833, 2021)."], "caution": "Some of these results are doubtful; see the notes after them.", "structure": {"cell": {"a": 3.707, "c": 7.389}, "sites": [["La", "2g", 0, 0, 0.2408], ["Cu", "1c", 0.5, 0.5, 0], ["Zn", "1d", 0.5, 0.5, 0.5]], "relaxed_in": "r²SCAN", "starting_structure": "a calculated one from the Alexandria database"}, "values": {"sites": {"La": {"Vzz_1e21_V_per_m2": 1.2, "asymmetry": 0.0, "isotope": "139La", "quadrupole_coupling_size_MHz": 5.97, "highest_NQR_line_MHz": 1.28}, "Cu": {"Vzz_1e21_V_per_m2": -0.17, "asymmetry": 0.0, "Vzz_axis": "along c", "isotope": "63Cu", "quadrupole_coupling_size_MHz": 0.927, "highest_NQR_line_MHz": 0.464}, "Zn": {"Vzz_1e21_V_per_m2": null}}}, "ground_state": {"method": "r²SCAN", "program": "dft", "energy_above_hull_meV_per_atom": 32, "magnetic_order": "none"}, "notes_on_the_results": {"notes": ["In 10²¹ V/m², Vzz comes out as +0.12 (asymmetry 0.00) at Zn. That isn't given as a value, since it changes much with the k-points.", "At Cu, a coarser mesh of k-points changes the gradient by 11%.", "By Löwdin's projections, Cu's d orbitals hold 9.70 electrons, and dxy + dx²−y² − (dxz + dyz)/2 − dz² is 0.00, with z along the axis of Vzz. These counts move charge from anions to cations, so they compare only between sites with like neighbours, and to about 0.03 electron. A positive imbalance makes Vzz more positive, but uneven p orbitals, which aren't counted, often outweigh it.", "At La, a coarser mesh of k-points may change the gradient by up to a quarter, or by 0.04 × 10²¹ V/m² where it is small.", "The remaining notes are on the crystal's structure and ground state.", "Learned potentials relaxed some other structures of this formula and put them higher, and DFT didn't calculate them, so one may still be lower."]}, "run_times": {"this_property": ["r²SCAN single point with electric field gradients (4 atoms, 9,702 k-points): 18 s on 16 vCPUs (AMD EPYC).", "r²SCAN single point with electric field gradients (4 atoms, 3,872 k-points): 30 s on 4 vCPUs (AMD EPYC).", "r²SCAN single point (4 atoms, 2,028 k-points): 22 s on 4 vCPUs (AMD EPYC).", "Together these used 8.3 vCPU-minutes."]}}